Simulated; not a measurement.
{"subject": "Diffusion of Cu in place of Si, with one Si vacancy, along the coincidence interface of Si-terminated CoSi2(111) with β-Si3N4(0001)", "series": ["Vacancies, alone or with a guest, diffusing along the coincidence interface of Si-terminated CoSi2(111) with β-Si3N4(0001), in which the moving element changes", "Diffusion of Cu in place of Si, with one Si vacancy, along interfaces of CoSi2 (fluorite), in which the liner or cap changes"], "method": "Plane-wave PAW r²SCAN, at a cutoff of 510 eV, with no spin–orbit coupling, zero-point energy, tunnelling or entropy. The periodic cell has 116 sites and one defect, 7.5 Å from its images. Its size is fixed, as are the atoms at its second interface, 15.3 Å away through the CoSi2 and 12.0 Å on the other side. The perfect crystal's cell has 96 sites, and meshes that are about as dense. A learned potential proposed the defect's forms and the hops between them, some of several atoms at once, from 4.5 Å into the CoSi2, where heights are negative, to 1.0 Å beyond the interface. Any Si site of the Si3N4 in that zone counted as the wire's do. The guest wasn't tried on the other sites of the Si3N4 or inside that, where it may lie lower. An optimiser of ours then relaxed on r²SCAN's forces the forms that might be lowest, and the forms and saddles of the lowest routes, aiming at 0.03 eV/Å, on 6 k-points and with a Gaussian smearing of 0.25 eV. Those runs had no spin. It passed by those of the host's hops that the potential, corrected by the case's DFT results, put about 0.3 eV or more under their route's top. Hops in which atoms pass from site to site in a ring round the cell, or that take an antisite about half its width from the rest of the defect, were left out. Each relaxed hop was traced from end to end, in steps that move no atom by more than about 1 Å, so a short one may have no points but its ends and its top. No frequencies were calculated. Each energy is a single point on 42 k-points, with a search for lower electronic states, extrapolated from a smearing of 0.15 eV. There the program solves a few k-points and interpolates to the rest, and the search's trials take a coarser mesh. The other methods are such single points on r²SCAN's deciding structures, on 42 k-points, scaled to their own volume of CoSi2: PBEsol (480 eV, lengths × 0.9993) and RPBE (480 eV, lengths × 1.0144). Lengths, charges and moments are r²SCAN's. A route is a chain of hops that carries Cu on without end, at least partly along the named direction, and its migration barrier is its highest point over that defect's lowest form. A guest and its vacancy or extra atom travel together, within about half the cell's width, so routes on which they part are left out. The perfect crystal's search was also given the hops of a route that a separate search of ours had found. Of the host's atoms only Si was sent from site to site, so forms and routes with antisites weren't sought, though any that turned up count. They could raise or lower the barrier. Each migration barrier counts from the lowest state in its own cell, so where the interface binds the mover it can have a higher one than the crystal and still carry more.", "known_errors": "In random cases without a gap, a second search, twice as hard and on another potential, changed the easiest direction's value by 0.03 eV on average (2% of the mean value), and by over 0.1 eV in 4 of 32, and the other direction's by 0.02 eV on average (1% of the mean value), and by over 0.1 eV in 3 of 32. In tests, mostly of metals' grain boundaries, a new search in a cell of about twice the area changed the easiest direction's value by 0.15 eV on average (8% of the mean value), and by over 0.1 eV in 7 of 12, and the other direction's by 0.13 eV on average (6% of the mean value), and by over 0.1 eV in 3 of 11. One ordered boundary or interface at 0 K isn't a real one, which is more disordered and has many routes. ", "lab_check": "This sort missed its lab check, of activation energies along wires' interfaces. Differences between liners or caps were off by 0.39 eV, or 128% of their measured size. Real liners and caps are often amorphous, and ours are crystals.", "clean_interface": {"method": "r²SCAN", "surface_cells_of_wire_and_partner": [4, 1], "angle_between_their_shortest_lattice_vectors_deg": 0.0, "wire_strain_percent": 0, "partner_principal_strains_percent": [-1.2, -1.2], "wire_thickness_A": 15.3, "partner_thickness_A": 11.9, "wire_atoms_in_a_full_layer": 12, "wire_atoms_added_at_the_interface": 0, "wires_outer_layers": [{"atoms": 12, "spacing_from_the_partners_first_layer_A": 2.38}], "pairs_across_the_interface": {"Co-N": {"shortest_A": 2.93}, "Co-Si": {"shortest_A": 2.3, "within_2.84_A": {"pairs_per_nm2": 6.1, "mean_A": 2.3}}, "Si-N": {"shortest_A": 1.77, "within_2.18_A": {"pairs_per_nm2": 8.2, "mean_A": 1.8}}, "Si-Si": {"shortest_A": 2.6, "within_2.66_A": {"pairs_per_nm2": 6.1, "mean_A": 2.6}}}, "a_layer_of_the_wire": "It has 3 planes, over which its values are means. The outermost plane is 1.64 Å from the partner's first layer.", "work_of_parting_one_layer_within_the_wire_J_m2": 3.13, "found_by": "learned potentials' searches over translations and the number of the wire's formula units, with the lowest forms relaxed in r²SCAN. The orientation and termination were chosen, and the interface was kept sharp."}, "doubts": ["Some of these results are doubtful; see the notes after them."], "in_the_perfect_crystal": [{"defect": "Cu in place of Si, with one Si vacancy", "searched": {"PET-MAD": {"starts": 109, "forms": 21, "paths": 71}, "r²SCAN": {"forms": 10, "paths": 5, "further_tops_looked_at": 3}}, "forms": [{"form": "A", "Cu": {"neighbours_A": {"Co": [2.33, 2.33, 2.34, 2.36], "Si": [2.58, 2.65, 2.65, 2.69, 2.71, 2.72]}, "next_atom_beyond_those_A": 3.71, "Voronoi_volume_A3": 13.8, "from_the_nearest_Si_site_A": 0.06, "Bader_charge_e": 0.08}, "emptiest_Si_site_before_it_was_emptied": {"neighbours_A": {"Co": [2.3, 2.3, 2.3, 2.3], "Si": [2.66, 2.66, 2.66, 2.66, 2.66, 2.66]}, "next_atom_beyond_those_A": 3.76, "Voronoi_volume_A3": 13.5}, "nearest_atom_to_that_site_now_A": 2.1, "Cu_to_that_A": 3.71, "over_the_lowest_form_eV": {"r²SCAN": 0.0}}, {"form": "B", "Cu": {"neighbours_A": {"Co": [2.31, 2.31, 2.33, 2.33], "Si": [2.66, 2.66, 2.66, 2.67, 2.68]}, "next_atom_beyond_those_A": 3.72, "Voronoi_volume_A3": 14.5, "from_the_nearest_Si_site_A": 0.01, "Bader_charge_e": 0.05}, "emptiest_Si_site_before_it_was_emptied": {"neighbours_A": {"Co": [2.3, 2.3, 2.3, 2.3], "Si": [2.66, 2.66, 2.66, 2.66, 2.66, 2.66]}, "next_atom_beyond_those_A": 3.76, "Voronoi_volume_A3": 13.5}, "nearest_atom_to_that_site_now_A": 2.15, "Cu_to_that_A": 2.65, "over_the_lowest_form_eV": {"r²SCAN": 0.06}}, {"form": "C", "Cu": {"neighbours_A": {"Co": [2.41, 2.41, 2.41, 2.5], "Si": [2.47, 2.47, 2.47, 2.82, 2.83, 2.83]}, "next_atom_beyond_those_A": 3.57, "Voronoi_volume_A3": 14.0, "from_the_nearest_Si_site_A": 0.29, "Bader_charge_e": 0.04}, "emptiest_Si_site_before_it_was_emptied": {"neighbours_A": {"Co": [2.3, 2.3, 2.3, 2.3], "Si": [2.66, 2.66, 2.66, 2.66, 2.66, 2.66]}, "next_atom_beyond_those_A": 3.76, "Voronoi_volume_A3": 13.5}, "nearest_atom_to_that_site_now_A": 1.81, "Cu_to_that_A": 4.31, "over_the_lowest_form_eV": {"r²SCAN": 0.06}}, {"form": "D", "Cu": {"neighbours_A": {"Si": [2.37, 2.37, 2.39, 2.39, 2.58, 2.69], "Co": [2.65]}, "next_atom_beyond_those_A": 3.24, "Voronoi_volume_A3": 16.1, "from_the_nearest_Si_site_A": 2.0, "Bader_charge_e": -0.24}, "antisites": ["Cu on Co, 2.3 Å from the empty site"], "atoms_between_sites": ["Co"], "element_of_the_empty_site": "Si", "emptiest_Si_site_before_it_was_emptied": {"neighbours_A": {"Co": [2.3, 2.3, 2.3, 2.3], "Si": [2.66, 2.66, 2.66, 2.66, 2.66, 2.66]}, "next_atom_beyond_those_A": 3.76, "Voronoi_volume_A3": 13.5}, "nearest_atom_to_that_site_now_A": 2.03, "Cu_to_that_A": 2.03, "host_atoms_well_off_their_sites": 1, "over_the_lowest_form_eV": {"r²SCAN": 0.14}}], "main_hops": [{"hop": 1, "between_forms": ["B", "D"], "atoms_that_move_A": [["Co", 2.51], ["Cu", 2.0]], "Cu_at_the_top": {"neighbours_A": {"Si": [2.4, 2.4], "Co": [2.44, 2.51, 2.51, 2.53]}, "next_atom_beyond_those_A": 3.06, "Voronoi_volume_A3": 15.8, "Bader_charge_e": -0.03, "moment_muB": -0.0}, "top_over_its_two_ends_eV": {"r²SCAN": [1.28, 1.2]}, "top_over_the_lowest_form_eV": {"r²SCAN": 1.34}}], "lowest_route_in_any_direction": {"hops_in_a_repeat": 10, "repeat_A": 3.76, "highest_hop": 1, "migration_barrier_eV": {"r²SCAN": 1.34, "PBEsol": 1.32, "RPBE": 1.16}}}], "at_the_interface": [{"defect": "Cu in place of Si, with one Si vacancy", "searched": {"PET-MAD": {"starts": 455, "forms": 176, "paths": 638}, "r²SCAN": {"forms": 25, "paths": 17, "further_tops_looked_at": 13}}, "forms": [{"form": "A", "Cu": {"height_A": -2.25, "neighbours_A": {"Si": [2.29, 2.42, 2.5, 2.63, 2.74, 3.01], "Co": [2.4, 2.41, 2.57]}, "next_atom_beyond_those_A": 3.37, "Voronoi_volume_A3": 14.8, "from_the_nearest_Si_site_A": 0.22, "Bader_charge_e": -0.05}, "emptiest_Si_site_before_it_was_emptied": {"height_A": -2.34, "neighbours_A": {"Co": [2.26, 2.27, 2.28, 2.42], "Si": [2.45, 2.51, 2.55, 2.7, 2.73]}, "next_atom_beyond_those_A": 2.97, "Voronoi_volume_A3": 13.2}, "nearest_atom_to_that_site_now_A": 1.99, "Cu_to_that_A": 3.59, "host_atoms_well_off_their_sites": 1, "over_the_lowest_form_eV": {"r²SCAN": 0.0}}, {"form": "B", "Cu": {"height_A": -2.35, "neighbours_A": {"Si": [2.26, 2.46, 2.48, 2.53], "Co": [2.36, 2.37, 2.45, 2.55]}, "next_atom_beyond_those_A": 2.87, "Voronoi_volume_A3": 13.2, "from_the_nearest_Si_site_A": 0.2, "Bader_charge_e": -0.08}, "emptiest_Si_site_before_it_was_emptied": {"height_A": -2.34, "neighbours_A": {"Co": [2.26, 2.27, 2.28, 2.42], "Si": [2.45, 2.51, 2.55, 2.7, 2.73]}, "next_atom_beyond_those_A": 2.97, "Voronoi_volume_A3": 13.2}, "nearest_atom_to_that_site_now_A": 2.06, "Cu_to_that_A": 3.64, "over_the_lowest_form_eV": {"r²SCAN": 0.06}}, {"form": "C", "Cu": {"height_A": -3.18, "neighbours_A": {"Si": [2.25, 2.27, 2.34, 2.36, 2.5, 2.54], "Co": [2.47, 2.51, 2.56, 2.6, 2.63]}, "next_atom_beyond_those_A": 3.32, "Voronoi_volume_A3": 11.5, "from_the_nearest_Si_site_A": 2.01, "Bader_charge_e": -0.12, "moment_muB": -0.0}, "emptiest_Si_site_before_it_was_emptied": {"height_A": -2.34, "neighbours_A": {"Co": [2.26, 2.27, 2.28, 2.42], "Si": [2.45, 2.51, 2.55, 2.7, 2.73]}, "next_atom_beyond_those_A": 2.97, "Voronoi_volume_A3": 13.2}, "nearest_atom_to_that_site_now_A": 1.99, "Cu_to_that_A": 2.45, "over_the_lowest_form_eV": {"r²SCAN": 1.08}}], "main_hops": [{"hop": 1, "between_forms": ["one that isn't listed", "one that isn't listed"], "atoms_that_move_A": [["Cu", 2.21]], "Cu_at_the_top": {"height_A": -3.57, "neighbours_A": {"Co": [2.27, 2.28, 2.32], "Si": [2.27, 2.31, 2.35]}, "next_atom_beyond_those_A": 3.04, "Voronoi_volume_A3": 13.6, "Bader_charge_e": -0.08}, "top_over_the_lowest_form_eV": {"r²SCAN": 1.68}}, {"hop": 2, "between_forms": ["one that isn't listed", "one that isn't listed"], "atoms_that_move_A": [["Cu", 2.29]], "Cu_at_the_top": {"height_A": -3.21, "neighbours_A": {"Si": [2.21, 2.26, 2.48, 2.59], "Co": [2.28, 2.38, 2.53, 2.67]}, "next_atom_beyond_those_A": 2.83, "Voronoi_volume_A3": 12.9, "Bader_charge_e": -0.11}, "top_over_the_lowest_form_eV": {"r²SCAN": 1.69}}, {"hop": 3, "between_forms": ["B", "C"], "atoms_that_move_A": [["Cu", 2.55]], "Cu_at_the_top": {"height_A": -2.91, "neighbours_A": {"Si": [2.17, 2.2, 2.29, 2.63], "Co": [2.3, 2.38, 2.5]}, "next_atom_beyond_those_A": 2.78, "Voronoi_volume_A3": 12.8, "Bader_charge_e": -0.18, "moment_muB": 0.0}, "top_over_its_two_ends_eV": {"r²SCAN": [1.7, 0.68]}, "top_over_the_lowest_form_eV": {"r²SCAN": 1.76}}, {"hop": 4, "between_forms": ["one that isn't listed", "one that isn't listed"], "atoms_that_move_A": [["Si", 2.33]], "Si_at_the_top": {"height_A": -1.8, "neighbours_A": {"Co": [2.12, 2.13]}, "next_atom_beyond_those_A": 2.6, "Voronoi_volume_A3": 14.7, "Bader_charge_e": 0.72}, "top_over_the_lowest_form_eV": {"r²SCAN": 1.77}}], "lowest_route_along_[-101]": {"hops_in_a_repeat": 30, "repeat_A": {"[-101]": 3.76, "[1-21]": 6.51}, "highest_hop": 4, "migration_barrier_eV": {"r²SCAN": 1.77, "PBEsol": 1.89, "RPBE": 1.61}}, "lowest_route_along_[1-21]": {"hops_in_a_repeat": 30, "repeat_A": {"[-101]": 3.76, "[1-21]": 6.51}, "highest_hop": 4, "migration_barrier_eV": {"r²SCAN": 1.77, "PBEsol": 1.89, "RPBE": 1.61}}}], "result": {"in the perfect crystal": {"migration_barrier_eV": {"r²SCAN": 1.34, "PBEsol": 1.32, "RPBE": 1.16}}, "along [-101]": {"migration_barrier_eV": {"r²SCAN": 1.77, "PBEsol": 1.89, "RPBE": 1.61}}, "along [1-21]": {"migration_barrier_eV": {"r²SCAN": 1.77, "PBEsol": 1.89, "RPBE": 1.61}}, "segregation_energy_eV_negative_if_bound": {"r²SCAN": -0.99, "PBEsol": -1.07, "RPBE": -0.85}, "easiest_top_over_the_lowest_state_in_the_perfect_crystal_eV": {"r²SCAN": 0.78, "PBEsol": 0.82, "RPBE": 0.76}, "easiest_direction_less_the_perfect_crystal_eV": {"r²SCAN": 0.43, "PBEsol": 0.57, "RPBE": 0.44}, "agreement": "The methods agree on the sign. In r²SCAN, PBEsol and RPBE the migration barrier is higher along the interface. They span 0.14 eV, or 25% of the largest.", "with_the_segregation_energy_counted": {"about": "That difference plus the segregation energy is the change in the activation energy of the flux that this defect carries, while it's dilute and in equilibrium with the perfect crystal. A strongly bound one soon fills its sites, and then gains less. Another defect may carry more.", "easiest_direction_less_the_perfect_crystal_eV": {"r²SCAN": -0.56, "PBEsol": -0.51, "RPBE": -0.4}, "agreement": "The methods agree on the sign. In r²SCAN, PBEsol and RPBE that flux has a lower activation energy along the interface. They span 0.16 eV, or 29% of the largest."}, "log10_rates": {"about": "The common logarithm of (kT/h) exp(−E/kT), per second, with that migration barrier as E. The prefactor is assumed, and entropies and correlation are left out, so it may be off by a few powers of ten. It's for a defect that is already there.", "at_100_C": {"easiest direction": {"r²SCAN": -11.0, "PBEsol": -12.6, "RPBE": -8.9, "spread": 3.7}, "perfect crystal": {"r²SCAN": -5.2, "PBEsol": -4.9, "RPBE": -2.8, "spread": 2.4}}, "at_400_C": {"easiest direction": {"r²SCAN": -0.1, "PBEsol": -1.0, "RPBE": 1.1, "spread": 2.1}, "perfect crystal": {"r²SCAN": 3.1, "PBEsol": 3.3, "RPBE": 4.5, "spread": 1.4}}}}, "structures": {"of": "Cu in place of Si, with one Si vacancy, at the interface, relaxed in r²SCAN", "cell_A": [[7.5171, 0.0, 0.0], [-3.7586, 6.51, 0.0], [3.7586, -2.17, 27.2728]], "interface_at_z_A": 13.64, "symbols": "Co Co Co Co N N N N N N N N Si Si Si Si Si Si Si Si Si Si Si Si Si Si Co Co Co Co Co Co Co Co Co Co Co Co Co Co Co Co N N N N N N N N N N N N N N N N N N N N N N N N Si Si Si Si Si Si Si Si Si Si Si Si Si Si Si Si Si Si Si Si Si Si Si Si Si Si Si Si Si Si Si Si Si Si Si Si Si Si Si Si Si Si Si Si Si Si Si Si Cu", "lowest_form_A": [[-0.0, 4.34, 27.21], [9.51, 0.84, 27.04], [7.25, -2.15, 27.04], [5.78, 1.31, 27.04], [-0.0, 4.34, 23.22], [6.12, 1.93, 23.26], [2.78, 4.34, 23.26], [2.37, 0.25, 23.26], [3.76, 2.17, 24.77], [8.94, -1.88, 24.66], [8.43, 2.18, 24.66], [5.17, -0.29, 24.66], [5.54, -0.91, 26.28], [3.76, 2.17, 26.64], [9.3, -1.26, 26.28], [7.71, 2.17, 26.28], [0.17, 2.18, 0.62], [-1.96, 5.28, 0.62], [3.76, 2.17, 0.52], [1.78, 5.57, 0.62], [7.67, 2.65, 23.22], [5.14, -1.19, 23.22], [9.73, -1.46, 23.22], [3.59, 3.98, 24.78], [2.27, 1.12, 24.78], [5.4, 1.41, 24.78], [-1.87, 5.34, 2.89], [0.08, 2.15, 2.89], [1.87, 5.43, 2.88], [3.79, 2.14, 2.88], [0.07, 4.28, 6.02], [1.95, 1.02, 5.98], [3.79, 4.29, 5.97], [5.68, 1.01, 5.98], [2.02, 3.16, 9.17], [3.8, -0.08, 9.15], [5.7, 3.16, 8.99], [7.6, -0.04, 9.07], [1.92, 0.96, 10.58], [5.3, -0.64, 12.08], [0.35, 2.13, 12.18], [5.35, 5.26, 12.15], [-0.04, 4.36, 14.36], [6.08, 1.94, 14.54], [2.77, 4.43, 14.46], [2.42, 0.34, 14.51], [3.74, 2.25, 15.93], [5.12, 4.66, 15.88], [0.96, 2.2, 15.91], [5.08, -0.2, 15.9], [-0.03, 4.37, 17.34], [6.12, 1.95, 17.4], [2.75, 4.41, 17.37], [2.35, 0.27, 17.39], [3.74, 2.2, 18.86], [5.11, 4.61, 18.82], [0.97, 2.18, 18.84], [5.13, -0.2, 18.84], [-0.02, 4.36, 20.29], [6.13, 1.95, 20.33], [2.76, 4.38, 20.32], [2.35, 0.24, 20.32], [3.75, 2.18, 21.8], [5.12, 4.6, 21.76], [0.97, 2.16, 21.77], [5.15, -0.22, 21.77], [3.72, -0.01, 2.12], [1.94, 3.26, 2.12], [7.54, -0.03, 2.21], [5.68, 3.18, 2.11], [1.93, 1.03, 3.68], [0.03, 4.3, 3.69], [5.68, 1.08, 3.68], [3.76, 4.3, 3.67], [1.92, 5.37, 5.19], [3.81, 2.12, 5.19], [-1.83, 5.35, 5.2], [0.06, 2.11, 5.21], [3.82, -0.07, 6.8], [1.94, 3.19, 6.79], [7.57, -0.06, 6.74], [5.68, 3.19, 6.73], [3.83, 4.29, 8.27], [5.68, 1.0, 8.26], [0.09, 4.26, 8.31], [1.95, 1.03, 8.22], [1.94, 5.38, 9.78], [3.93, 2.05, 9.88], [0.02, 2.15, 9.84], [7.38, 0.0, 11.37], [1.97, 3.42, 11.39], [1.94, -1.27, 9.85], [3.42, 4.5, 12.82], [5.86, 1.31, 12.93], [-0.13, 4.36, 12.42], [1.81, 0.75, 12.94], [0.16, 2.58, 14.4], [5.14, -1.05, 14.35], [5.87, 5.14, 14.37], [3.56, 3.94, 15.9], [2.37, 1.24, 15.96], [5.27, 1.51, 15.96], [0.17, 2.66, 17.38], [5.1, -1.12, 17.36], [5.92, 5.07, 17.36], [3.54, 3.91, 18.84], [2.37, 1.17, 18.86], [5.31, 1.52, 18.87], [7.7, 2.65, 20.31], [5.12, -1.13, 20.3], [9.68, -1.47, 20.3], [3.56, 3.88, 21.78], [2.37, 1.16, 21.79], [5.32, 1.49, 21.8], [5.58, 2.98, 11.38]], "top_of_the_easiest_route_A": [[-0.0, 4.34, 27.21], [9.51, 0.84, 27.04], [7.25, -2.15, 27.04], [5.78, 1.31, 27.04], [-0.0, 4.34, 23.22], [6.12, 1.93, 23.26], [2.78, 4.34, 23.26], [2.37, 0.25, 23.26], [3.76, 2.17, 24.77], [8.94, -1.88, 24.66], [8.43, 2.18, 24.66], [5.17, -0.29, 24.66], [5.54, -0.91, 26.28], [3.76, 2.17, 26.64], [9.3, -1.26, 26.28], [7.71, 2.17, 26.28], [0.17, 2.18, 0.62], [-1.96, 5.28, 0.62], [3.76, 2.17, 0.52], [1.78, 5.57, 0.62], [7.67, 2.65, 23.22], [5.14, -1.19, 23.22], [9.73, -1.46, 23.22], [3.59, 3.98, 24.78], [2.27, 1.12, 24.78], [5.4, 1.41, 24.78], [-1.91, 5.41, 2.87], [0.04, 2.22, 2.87], [1.84, 5.5, 2.89], [3.75, 2.21, 2.87], [-0.02, 4.42, 5.98], [1.86, 1.15, 5.92], [3.76, 4.4, 5.96], [5.62, 1.18, 5.98], [1.85, 3.39, 8.98], [3.66, 0.08, 9.04], [5.73, 3.4, 9.17], [7.46, 0.11, 9.01], [3.56, 2.07, 11.99], [5.47, -0.84, 12.1], [0.47, 2.01, 12.15], [5.34, 5.18, 12.12], [0.01, 4.27, 14.46], [6.12, 1.87, 14.49], [2.79, 4.3, 14.54], [2.41, 0.16, 14.59], [3.76, 2.13, 15.94], [5.15, 4.51, 15.92], [0.98, 2.1, 15.91], [5.15, -0.28, 15.9], [0.0, 4.3, 17.39], [6.14, 1.89, 17.39], [2.77, 4.32, 17.41], [2.36, 0.18, 17.43], [3.76, 2.14, 18.87], [5.13, 4.54, 18.86], [0.99, 2.12, 18.85], [5.16, -0.24, 18.84], [-0.0, 4.32, 20.31], [6.14, 1.92, 20.32], [2.76, 4.34, 20.33], [2.36, 0.2, 20.34], [3.76, 2.16, 21.81], [5.13, 4.57, 21.78], [0.97, 2.15, 21.78], [5.16, -0.24, 21.77], [3.7, 0.05, 2.11], [1.91, 3.33, 2.11], [7.5, 0.04, 2.2], [5.64, 3.23, 2.11], [1.89, 1.1, 3.64], [-0.01, 4.38, 3.67], [5.64, 1.16, 3.68], [3.72, 4.38, 3.66], [1.87, 5.5, 5.2], [3.74, 2.24, 5.18], [-1.89, 5.48, 5.18], [-0.02, 2.25, 5.18], [3.73, 0.08, 6.73], [1.86, 3.32, 6.69], [7.5, 0.08, 6.72], [5.64, 3.34, 6.8], [3.77, 4.42, 8.25], [5.57, 1.21, 8.29], [-0.02, 4.45, 8.27], [1.82, 1.19, 8.21], [1.82, 5.56, 9.76], [-1.99, 5.53, 9.79], [0.05, 2.22, 9.82], [6.94, 3.84, 11.83], [7.4, 0.0, 11.34], [1.93, 3.5, 11.24], [3.53, -0.11, 11.3], [3.51, 4.21, 12.96], [5.66, 1.36, 12.87], [2.04, 0.76, 13.03], [0.2, 2.53, 14.39], [5.16, -1.19, 14.39], [5.94, 4.97, 14.41], [3.58, 3.82, 15.96], [2.38, 1.12, 15.98], [5.32, 1.43, 15.94], [0.2, 2.6, 17.37], [5.13, -1.18, 17.37], [5.95, 4.97, 17.38], [3.55, 3.84, 18.87], [2.38, 1.11, 18.88], [5.33, 1.47, 18.86], [7.71, 2.62, 20.3], [5.13, -1.16, 20.31], [9.7, -1.51, 20.31], [3.57, 3.86, 21.8], [2.37, 1.15, 21.79], [5.32, 1.48, 21.79], [3.75, 2.29, 9.72]]}, "notes_on_the_results": {"doubts": ["For Cu in place of Si, with one Si vacancy, in the perfect crystal: its route in any direction passes a form with an atom on another element's site, and such routes weren't sought systematically.", "For Cu in place of Si, with one Si vacancy, in the perfect crystal: the final single point at its highest point in any direction is magnetic, which lowers it by 0.06 eV in r²SCAN, and it wasn't relaxed in that state.", "This cell is only 7.5 Å wide, so its energies depend on the coverage. "]}, "run_times": ["search for forms and paths on the learned potential PET-MAD, 2 runs (95 to 115 atoms): 45 to 11,844 s each on 16 vCPUs (AMD EPYC 9755).", "r²SCAN relaxations of forms, paths and saddles in the DFT code, 18 runs (95 to 115 atoms): 14 to 173 s each on one H100.", "force constants on the learned potential PET-MAD, from which DFT's optimiser starts, 16 runs (95 to 115 atoms): 30 to 506 s each on 8 vCPUs (AMD EPYC, AMD EPYC 9755, Intel Xeon).", "search for forms and paths on the learned potential PET-MAD, 17 runs (95 to 115 atoms): 2 to 907 s each on 8 vCPUs (AMD EPYC, AMD EPYC 9755, Intel Xeon).", "r²SCAN single point, with a search for lower electronic states, in the DFT code, 11 runs (95 to 116 atoms): 340 to 1,442 s each on 8 vCPUs (AMD EPYC, AMD EPYC 9755).", "r²SCAN single point, with a search for lower electronic states, in the DFT code, in which at least one calculation stopped for want of memory, 3 runs (95 to 115 atoms): 882 to 1,616 s each on 8 vCPUs (AMD EPYC 9755).", "r²SCAN single point, with a search for lower electronic states, in the DFT code, 3 runs (95 to 115 atoms): 36 to 44 s each on one H100.", "PBEsol stresses of the perfect crystal, for its lattice, in the DFT code (3 atoms): 6 s on 16 vCPUs (AMD EPYC).", "PBEsol single point, with a search for lower electronic states, in the DFT code, 8 runs (95 to 116 atoms): 219 to 728 s each on 8 vCPUs (AMD EPYC, AMD EPYC 9755).", "RPBE stresses of the perfect crystal, for its lattice, in the DFT code (3 atoms): 6 s on 16 vCPUs (AMD EPYC).", "RPBE single point, with a search for lower electronic states, in the DFT code, 8 runs (95 to 116 atoms): 174 to 706 s each on 8 vCPUs (AMD EPYC, AMD EPYC 9755).", "r²SCAN relaxations of forms, paths and saddles in the DFT code, 8 runs (95 atoms): 143 to 1,157 s each on 8 vCPUs (AMD EPYC, AMD EPYC 9755, Intel Xeon)."]}